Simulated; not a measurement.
{"formula": "Ba2Au7Zn12", "space_group": "P-6", "property": "Mössbauer parameters", "of": {"nucleus": "197Au"}, "method": {"name": "r²SCAN", "program": "dft", "known_error": "Those of linear gold(I) were 11 to 38% too small, and those of square-planar gold(III) up to 1.9 mm/s off, most of all where the measured one is near zero."}, "notes": ["Spin–orbit coupling is left out, which can move the gradients at and beside Au. In our tests it moved some heavy elements' by next to nothing, and Bi's in Bi₂Se₃ by over half.", "The line was fitted to shifts from −1.47 to +2.45 mm/s, so one outside that range may be further off."], "caution": "Some of these results are doubtful; see the notes after them.", "structure": {"cell": {"a": 10.149, "c": 4.377}, "sites": [["Ba", "1a", 0, 0, 0], ["Ba", "1d", "1/3", "2/3", 0.5], ["Au", "1e", "2/3", "1/3", 0], ["Au", "3j", 0.0213, 0.456, 0], ["Au", "3k", 0.2556, 0.2508, 0.5], ["Zn", "3j", 0.149, 0.7636, 0], ["Zn", "3j", 0.379, 0.2142, 0], ["Zn", "3k", 0.0112, 0.2876, 0.5], ["Zn", "3k", 0.5631, 0.4189, 0.5]], "relaxed_in": "r²SCAN", "starting_structure": "a calculated one from the Alexandria database"}, "values": {"sites": {"Au1": {"isomer_shift_mm_per_s": null, "quadrupole_splitting_mm_per_s": -0.2, "Vzz_1e21_V_per_m2": -1.9, "asymmetry": 0, "Vzz_axis": "along c"}, "Au2": {"isomer_shift_mm_per_s": null, "quadrupole_splitting_mm_per_s": 0.99, "Vzz_1e21_V_per_m2": 8.44, "asymmetry": 0.8, "Vzz_axis": "at right angles to c"}, "Au3": {"isomer_shift_mm_per_s": null, "quadrupole_splitting_mm_per_s": 2.77, "Vzz_1e21_V_per_m2": 25.5, "asymmetry": 0.39, "Vzz_axis": "at right angles to c"}}}, "ground_state": {"method": "r²SCAN", "program": "dft", "energy_above_hull_meV_per_atom": 44, "magnetic_order": "none"}, "notes_on_the_results": {"notes": ["The parameters are for atoms at rest. Velocities are for the γ ray of 77.3 keV. The splitting has the sign of eQVzz, for the ground level's tabulated quadrupole moment Q of +547 mb (Stone, IAEA, INDC(NDS)-0833, 2021). A site's number counts its element's sites in the structure's order.", "At Au1 the isomer shift comes out as +3.48 mm/s.", "At Au1, a coarser mesh of k-points changes the quadrupole splitting by 0.04 mm/s.", "At Au2 the isomer shift comes out as +3.69 mm/s.", "At Au2, a coarser mesh of k-points changes the quadrupole splitting by 0.07 mm/s.", "At Au3 the isomer shift comes out as +4.80 mm/s.", "By Löwdin's projections in the DFT code, Au1's d orbitals hold 9.76 electrons, and dxy + dx²−y² − (dxz + dyz)/2 − dz² is 0.00, with z along the axis of Vzz; Au2's d orbitals hold 9.76 electrons, and dxy + dx²−y² − (dxz + dyz)/2 − dz² is −0.01, with z along the axis of Vzz; Au3's d orbitals hold 9.75 electrons, and dxy + dx²−y² − (dxz + dyz)/2 − dz² is −0.03, with z along the axis of Vzz. These counts move charge from anions to cations, so they compare only between sites with like neighbours, and to about 0.03 electron. A positive imbalance makes Vzz more positive, but uneven p orbitals, which aren't counted, often outweigh it.", "The isomer shift is against a source in Pt, from the density at the nucleus by a straight line that is fitted to the measured shifts of 12 sites. It misses those by nearly a fifth of their range, so the shift isn't given as a value."]}, "run_times": {"this_property": ["r²SCAN single point with electric field gradients (21 atoms, 735 k-points): 3.1 min on 4 vCPUs (Intel Xeon).", "r²SCAN single point with electric field gradients on a coarser k-mesh as a check (21 atoms, 275 k-points): 62 s on 4 vCPUs (Intel Xeon).", "r²SCAN single point (21 atoms, 275 k-points): 67 s on 16 vCPUs (Intel Xeon).", "Together these used 34 vCPU-minutes."]}}